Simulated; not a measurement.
{"formula": "Mg5Pt4Sn", "space_group": "P4/mmm", "property": "optical response and colour of a metal", "method": {"name": "r²SCAN", "program": "dft", "known_error": "In our tests on 21 metals, its reflectance near 633 nm missed the measured one by 4 percentage points in the median, but by 19 to 28 in copper, TiN and AuAl₂, and in an earlier test by 38 in VN."}, "notes": ["The spectrum is that of independent particles, without local fields or spin–orbit coupling. The free electrons' damping isn't calculated, but taken as 0.1 eV. The transitions between bands are smeared by 0.1 eV, and their lifetimes, which would smooth peaks and dips, are left out.", "A reflectance is a flat surface's at normal incidence, and the colour is that of its mirror reflection in daylight. They and ε are means over polarisations. The film is free-standing and has that mean ε, and the sunlight is AM1.5G. The sphere is far smaller than the wavelength, and a value for a range is a mean over photon energy.", "The lowest plasmon is taken as the first energy at which ε₁ rises through zero with an ε₂ under 2, or under 5 if that zero is sharp. The strongest peak of energy loss can lie far higher. Over 8 eV ε₁ often grazes zero, so the plasmon can be many eV wide, and another zero could have counted. Its energy hasn't been tested against measurement."], "caution": "The crystal's structure or ground state is in some doubt; see the notes after the results.", "values": {"unscreened_plasma_energy_of_free_electrons_eV": 6.48, "least_unscreened_plasma_energy_over_polarisations_eV": 5.7, "polarisation_of_plasmon_and_onset": "across c", "lowest_plasmon_eV": 14.49, "interband_onset_eV": null, "reflectance_percent": {"450 nm": 65, "550 nm": 72, "633 nm": 73, "650 nm": 73}, "permittivity_at_633_nm": {"ε1": -18, "ε2": 19}, "interband_ε2": {"0.5 eV": 43, "0.75 eV": 55, "1 eV": 42, "1.25 eV": 36, "1.5 eV": 32, "2 eV": 18, "3 eV": 8.7, "5 eV": 4.7}, "plasmonic_quality_−ε1/ε2_at_633_nm": 0.91, "colour_CIELAB": {"L*": 88, "a*": -1, "b*": 5, "C*": 5}, "sunlight_absorbed_by_an_opaque_piece_percent": 26, "daylight_through_a_10_nm_film_percent": 24, "width_of_hyperbolic_range_eV": 0.0, "absorption_of_a_small_sphere_in_water_um2_per_um3": {"400 to 700 nm": 17, "700 to 1350 nm": 3.2}, "mean_interband_ε2_from_800_to_2500_nm": 44}, "structure": {"cell": {"a": 3.017, "c": 18.641}, "sites": [["Mg", "1a", 0, 0, 0], ["Mg", "2g", 0, 0, 0.1834], ["Mg", "2g", 0, 0, 0.3658], ["Pt", "2h", 0.5, 0.5, 0.0922], ["Pt", "2h", 0.5, 0.5, 0.2772], ["Sn", "1d", 0.5, 0.5, 0.5]], "relaxed_in": "r²SCAN", "starting_structure": "a calculated one from the Alexandria database"}, "ground_state": {"method": "r²SCAN", "program": "dft", "energy_above_hull_meV_per_atom": 58, "magnetic_order": "none"}, "notes_on_the_results": {"notes": ["The free electrons' plasma energy is 6.48 eV (6.8 across c and 5.7 along c). The plasmon is given for light polarised across c, where the crystal conducts best. That polarisation's ε₁ first rises through zero at 8.85 eV, but with an ε₂ of 2.1 that is too damped to count as a plasmon. With such a loss a zero counts only if its width is under a fifth of its energy, and this one's width is 7.48 eV. The lowest zero that is sharp, or has little loss, is the plasmon at 14.49 eV.", "Up to 8 eV, the mean ε₂ of the transitions between bands has a local peak of 65 at 0.7 eV. For light polarised across c, the ε₂ of the transitions between bands is already over 1 at 0.3 eV, the lowest energy that is looked at, so no onset is given. A clear window, in which it stays under 1 just above the plasmon, is looked for only where the plasmon lies under 5 eV.", "At 633 nm, depending on the polarisation, it reflects 71% across c and 78% along c, a contrast of 6 points by the unrounded values.", "The absorption of a small sphere of it in water has no strong, clear peak between 0.5 and 5 eV, but rises to 113 μm² per μm³ by 5 eV. The sphere's plasmon needs ε₁ near −3.5 and a small ε₂.", "The remaining notes are on the crystal's structure and ground state.", "The crystal's relaxation moved far from the starting structure."]}, "run_times": {"this_property": ["r²SCAN single point with independent-particle optics (10 atoms, 392 k-points, 140 bands, k·p interpolation between the k-points): 2.1 min on 4 vCPUs (AMD EPYC)."]}}